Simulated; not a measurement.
{"series": "Wet etching of Si(SiH₃)₃–H, with 3 further water molecules", "what_changes": "the etchant", "about": "These values are gathered from the members' own records, and the series may have further members that aren't given here. A pair of members is compared in the methods that have both. The methods disagree on it if two put it in opposite orders, each by more than any stated margin, and it's otherwise too close to tell if one is within that margin. Signs are counted likewise. A percentage is null where the mean size is within the margin. Agreement between methods doesn't show that they're right.", "quantities": [{"quantity": "the free-energy barrier at 25 °C, in kJ/mol, as the largest rise from the separate reactants, their complex or an intermediate", "methods_and_checks": ["Each cluster is a free molecule, whose name gives the bond that breaks after a dash, or as atoms 1 and 2 of its SMILES, and one step's rate isn't a film's etch rate. The functionals' values are def2-TZVPD single points by PySCF 2.15.1, in SMD water unless another continuum is named, on B3LYP-D4's structures, which a learned potential proposed, and with B3LYP-D4's vibrations. Any CCSD(T) is Psi4 1.11's DLPNO, with MP2's correction to the basis limit and ωB97M-V's solvation. The separate reactants are the cluster alone, and the etchant with its waters, each at 1 mol/L but for water, which is pure. Every method's barrier is along the path whose top is the lowest found by ωB97M-V, though it may start from a minimum beside that path, and every method's highest free energy is on that same path, which needn't be the lowest by the other methods. These calculations missed their check against measurements. ωB97M-V's barriers are 13 kJ/mol (17%) off on average for molecules in water, and order 49 of 53 clearly different pairs rightly, but its differences are about as far off as the measured ones are large. Against films' etch rates it's 27 kJ/mol (30%) off for Si, Ge and their compounds, and 44 (54%) too low for metals' oxides. It orders only 24 of 35 clear pairs of films rightly, and wrongly makes nitride faster than silica in dilute HF, and Ge slower than Si in H₂O₂.", {"for": ["OH⁻", "H₃O⁺ (hydrolysis)", "water, helped by HF", "water, helped by H₃PO₄", "water, helped by NH₃", "water, helped by ethylenediamine", "OH⁻ with N(CH₃)₄⁺"], "about": "Water's own path also runs in such a bath, so a barrier above water's doesn't mean that this etchant slows the step."}, {"for": ["H₃O⁺ (hydrolysis)"], "about": "H₃O⁺ has to stay beside the bond, and one of its own few waters attacks, so its barrier is probably higher than in a bath. "}, {"for": ["two HF", "HF with H₃O⁺", "F⁻ with NH₄⁺", "HF₂⁻ with NH₄⁺", "HF with HCl", "HF with acetic acid", "HCl", "OH⁻ with N(CH₃)₄⁺", "H₂O₂ with H₃O⁺, as an oxidant", "H₂O₂ with HF, as an oxidant", "H₂O₂ with F⁻, as an oxidant", "H₂O₂ with NH₃, as an oxidant", "H₂O₂ with HCl, as an oxidant", "peracetic acid with HF, as an oxidant", "H₂SO₅, as an oxidant"], "about": "The etchant's parts start together, and the cost of bringing them together from a dilute bath is left out."}, {"for": ["H₂O₂, as an oxidant", "HO₂⁻, as an oxidant", "peracetic acid, as an oxidant", "H₂O₂ with H₃O⁺, as an oxidant", "H₂O₂ with HF, as an oxidant", "H₂O₂ with F⁻, as an oxidant", "H₂O₂ with NH₃, as an oxidant", "H₂O₂ with HCl, as an oxidant", "peracetic acid with HF, as an oxidant", "H₂SO₅, as an oxidant"], "about": "In our oxidations by peroxides, ωB97M-V is on average 14 kJ/mol (about 12% of the barrier) above CCSD(T) at 100 highest saddles whose O–O is over 1.7 Å, by up to 49, but on average level with it at 292 shorter ones. So a barrier with a long O–O is probably too high, and its choice between two mechanisms with unlike O–O lengths is unreliable."}, {"for": ["H₂O₂, as an oxidant", "HO₂⁻, as an oxidant", "peracetic acid, as an oxidant", "H₂O₂ with H₃O⁺, as an oxidant", "H₂O₂ with HF, as an oxidant", "H₂O₂ with F⁻, as an oxidant", "H₂O₂ with NH₃, as an oxidant", "H₂O₂ with HCl, as an oxidant", "peracetic acid with HF, as an oxidant", "H₂SO₅, as an oxidant", "HOCl, as an oxidant", "ClO⁻, as an oxidant"], "about": "The products' complex is the lowest oxidised form that was found, which may lie further steps beyond the last saddle."}, {"for": ["HOCl, as an oxidant", "ClO⁻, as an oxidant"], "about": "The search sought only the transfer of the oxidant's O, and not of its Cl, which may be much faster."}], "members": [{"member": "water", "note": "Associative.", "ωB97M-V": 145.2, "PBE0-D3(BJ)": 131.3, "r²SCAN-D4": 123.5, "LC-ωPBE-D3(BJ)": 146.7, "CCSD(T)": 160.9, "ωB97M-V in C-PCM": 155.5}, {"member": "OH⁻", "note": "Associative.", "ωB97M-V": 76.6, "PBE0-D3(BJ)": 70.6, "r²SCAN-D4": 64.7, "LC-ωPBE-D3(BJ)": 79.0, "CCSD(T)": 88.3, "ωB97M-V in C-PCM": 76.8}, {"member": "H₃O⁺ (hydrolysis)", "note": "Direct.", "PBE0-D3(BJ)": 130.6, "r²SCAN-D4": 125.3, "LC-ωPBE-D3(BJ)": 136.7, "CCSD(T)": 150.5, "ωB97M-V in C-PCM": 141.1}, {"member": "HF", "note": "Direct.", "ωB97M-V": 106.3, "PBE0-D3(BJ)": 106.4, "r²SCAN-D4": 97.0, "LC-ωPBE-D3(BJ)": 109.7, "CCSD(T)": 124.8, "ωB97M-V in C-PCM": 117.1}, {"member": "F⁻", "note": "Direct.", "ωB97M-V": 129.8, "PBE0-D3(BJ)": 132.6, "r²SCAN-D4": 122.6, "LC-ωPBE-D3(BJ)": 137.1, "CCSD(T)": 140.4, "ωB97M-V in C-PCM": 141.3}, {"member": "HF₂⁻", "note": "Associative.", "ωB97M-V": 93.2, "PBE0-D3(BJ)": 92.4, "r²SCAN-D4": 82.2, "LC-ωPBE-D3(BJ)": 98.9, "CCSD(T)": 108.0, "ωB97M-V in C-PCM": 96.6}, {"member": "two HF", "note": "Direct. Its zero leaves out the coming together of HF and HF from a dilute bath, whose free energy is +4 kJ/mol by ωB97M-V at 1 mol/L, from three waters round each.", "ωB97M-V": 101.2, "PBE0-D3(BJ)": 101.0, "r²SCAN-D4": 89.9, "LC-ωPBE-D3(BJ)": 105.2, "CCSD(T)": 118.0, "ωB97M-V in C-PCM": 114.1}, {"member": "H₂F₃⁻", "note": "Associative.", "ωB97M-V": 87.3, "PBE0-D3(BJ)": 81.5, "r²SCAN-D4": 73.3, "LC-ωPBE-D3(BJ)": 91.7, "ωB97M-V in C-PCM": 96.8}, {"member": "HF with H₃O⁺", "note": "Direct. Its zero leaves out the coming together of HF and H₃O⁺ from a dilute bath, whose free energy is +21 kJ/mol by ωB97M-V at 1 mol/L, from three waters round each.", "ωB97M-V": 113.8, "PBE0-D3(BJ)": 113.5, "r²SCAN-D4": 105.1, "LC-ωPBE-D3(BJ)": 117.4, "ωB97M-V in C-PCM": 129.3}, {"member": "F⁻ with NH₄⁺", "note": "Associative. Its zero leaves out the coming together of F⁻ and NH₄⁺ from a dilute bath, whose free energy is −6 kJ/mol by ωB97M-V at 1 mol/L, from three waters round each.", "ωB97M-V": 112.4, "PBE0-D3(BJ)": 106.8, "r²SCAN-D4": 99.6, "LC-ωPBE-D3(BJ)": 119.2, "ωB97M-V in C-PCM": 110.0}, {"member": "HF₂⁻ with NH₄⁺", "note": "Associative. Its zero leaves out the coming together of HF₂⁻ and NH₄⁺ from a dilute bath, whose free energy is +11 kJ/mol by ωB97M-V at 1 mol/L, from three waters round each.", "ωB97M-V": 88.8, "PBE0-D3(BJ)": 87.2, "r²SCAN-D4": 82.9, "LC-ωPBE-D3(BJ)": 91.5, "ωB97M-V in C-PCM": 94.4}, {"member": "HF with HCl", "note": "Direct. Its zero leaves out the coming together of Cl⁻, H₃O⁺ and HF from a dilute bath, whose free energy is +45 kJ/mol by ωB97M-V at 1 mol/L, from three waters round each.", "ωB97M-V": 97.9, "PBE0-D3(BJ)": 102.9, "r²SCAN-D4": 101.4, "LC-ωPBE-D3(BJ)": 99.7, "CCSD(T)": 102.8, "ωB97M-V in C-PCM": 107.8}, {"member": "HF with acetic acid", "note": "Direct. Its zero leaves out the coming together of C₂H₄O₂ and HF from a dilute bath, whose free energy is +5 kJ/mol by ωB97M-V at 1 mol/L, from three waters round each.", "ωB97M-V": 89.2, "PBE0-D3(BJ)": 89.2, "r²SCAN-D4": 81.1, "LC-ωPBE-D3(BJ)": 91.9, "ωB97M-V in C-PCM": 99.5}, {"member": "water, helped by HF", "note": "Associative.", "ωB97M-V": 140.7, "PBE0-D3(BJ)": 129.4, "r²SCAN-D4": 124.0, "LC-ωPBE-D3(BJ)": 138.2, "CCSD(T)": 159.0, "ωB97M-V in C-PCM": 152.4}, {"member": "H₃PO₄", "note": "Direct.", "ωB97M-V": 117.6, "PBE0-D3(BJ)": 111.5, "r²SCAN-D4": 108.8, "LC-ωPBE-D3(BJ)": 115.0, "ωB97M-V in C-PCM": 132.9}, {"member": "water, helped by H₃PO₄", "note": "Direct.", "ωB97M-V": 148.3, "PBE0-D3(BJ)": 140.5, "r²SCAN-D4": 133.2, "LC-ωPBE-D3(BJ)": 144.3, "ωB97M-V in C-PCM": 157.5}, {"member": "HCl", "note": "Direct. Its zero leaves out the coming together of Cl⁻ and H₃O⁺ from a dilute bath, whose free energy is +22 kJ/mol by ωB97M-V at 1 mol/L, from three waters round each.", "ωB97M-V": 101.6, "PBE0-D3(BJ)": 97.3, "r²SCAN-D4": 96.0, "LC-ωPBE-D3(BJ)": 101.8, "CCSD(T)": 107.1, "ωB97M-V in C-PCM": 106.7}, {"member": "NH₃", "note": "Direct.", "ωB97M-V": 161.5, "PBE0-D3(BJ)": 153.8, "r²SCAN-D4": 157.7, "LC-ωPBE-D3(BJ)": 159.7, "CCSD(T)": 175.5, "ωB97M-V in C-PCM": 172.4}, {"member": "water, helped by NH₃", "note": "Associative.", "ωB97M-V": 108.9, "PBE0-D3(BJ)": 95.5, "r²SCAN-D4": 88.4, "LC-ωPBE-D3(BJ)": 105.1, "ωB97M-V in C-PCM": 114.7}, {"member": "water, helped by ethylenediamine", "note": "Associative.", "ωB97M-V": 90.5, "PBE0-D3(BJ)": 83.2, "r²SCAN-D4": 77.2, "LC-ωPBE-D3(BJ)": 88.8, "ωB97M-V in C-PCM": 91.3}, {"member": "OH⁻ with N(CH₃)₄⁺", "note": "Associative. Its zero leaves out the coming together of C₄H₁₂N⁺ and OH⁻ from a dilute bath, whose free energy is +6 kJ/mol by ωB97M-V at 1 mol/L, from three waters round each.", "ωB97M-V": 74.9, "PBE0-D3(BJ)": 72.1, "r²SCAN-D4": 69.2, "LC-ωPBE-D3(BJ)": 80.4, "ωB97M-V in C-PCM": 68.4}, {"member": "NH₂O⁻", "note": "Associative.", "ωB97M-V": 84.2, "PBE0-D3(BJ)": 85.6, "r²SCAN-D4": 76.5, "LC-ωPBE-D3(BJ)": 89.6, "CCSD(T)": 99.5, "ωB97M-V in C-PCM": 85.9}, {"member": "HO₂⁻, keeping its O–O bond", "note": "Associative.", "ωB97M-V": 97.2, "PBE0-D3(BJ)": 87.4, "r²SCAN-D4": 74.3, "LC-ωPBE-D3(BJ)": 104.0, "CCSD(T)": 103.5, "ωB97M-V in C-PCM": 89.6}, {"member": "H₂O₂, as an oxidant", "note": "Oxidation in one step. Its record lists a doubt.", "ωB97M-V": 147.4, "PBE0-D3(BJ)": 134.0, "r²SCAN-D4": 105.0, "LC-ωPBE-D3(BJ)": 167.4, "CCSD(T)": 151.6, "ωB97M-V in C-PCM": 151.1}, {"member": "HO₂⁻, as an oxidant", "note": "Oxidation in several steps.", "ωB97M-V": 104.4, "PBE0-D3(BJ)": 89.0, "r²SCAN-D4": 57.5, "LC-ωPBE-D3(BJ)": 131.0, "CCSD(T)": 91.8, "ωB97M-V in C-PCM": 97.8}, {"member": "peracetic acid, as an oxidant", "note": "Oxidation in one step. Its record lists a doubt.", "ωB97M-V": 143.7, "LC-ωPBE-D3(BJ)": 163.0, "ωB97M-V in C-PCM": 155.1}, {"member": "H₂O₂ with H₃O⁺, as an oxidant", "note": "Oxidation in one step. Its zero leaves out the coming together of H₂O₂ and H₃O⁺ from a dilute bath, whose free energy is +17 kJ/mol by ωB97M-V at 1 mol/L, from three waters round each.", "ωB97M-V": 148.2, "PBE0-D3(BJ)": 121.4, "r²SCAN-D4": 88.2, "LC-ωPBE-D3(BJ)": 169.5, "ωB97M-V in C-PCM": 145.5}, {"member": "H₂O₂ with HF, as an oxidant", "note": "Oxidation in one step. Its zero leaves out the coming together of HF and H₂O₂ from a dilute bath, whose free energy is +10 kJ/mol by ωB97M-V at 1 mol/L, from three waters round each. Its record lists a doubt.", "ωB97M-V": 146.0, "PBE0-D3(BJ)": 131.3, "LC-ωPBE-D3(BJ)": 164.2, "ωB97M-V in C-PCM": 152.8}, {"member": "H₂O₂ with F⁻, as an oxidant", "note": "Oxidation in several steps. Its zero leaves out the coming together of F⁻ and H₂O₂ from a dilute bath, whose free energy is −6 kJ/mol by ωB97M-V at 1 mol/L, from three waters round each.", "ωB97M-V": 144.3, "PBE0-D3(BJ)": 129.0, "r²SCAN-D4": 97.1, "LC-ωPBE-D3(BJ)": 171.6, "ωB97M-V in C-PCM": 139.8}, {"member": "H₂O₂ with NH₃, as an oxidant", "note": "Oxidation in several steps. Its zero leaves out the coming together of NH₃ and H₂O₂ from a dilute bath, whose free energy is +3 kJ/mol by ωB97M-V at 1 mol/L, from three waters round each.", "ωB97M-V": 128.3, "PBE0-D3(BJ)": 109.4, "r²SCAN-D4": 76.9, "LC-ωPBE-D3(BJ)": 151.4, "ωB97M-V in C-PCM": 129.8}, {"member": "H₂O₂ with HCl, as an oxidant", "note": "Oxidation in one step. Its zero leaves out the coming together of Cl⁻, H₃O⁺ and H₂O₂ from a dilute bath, whose free energy is +42 kJ/mol by ωB97M-V at 1 mol/L, from three waters round each.", "ωB97M-V": 139.1, "PBE0-D3(BJ)": 117.2, "r²SCAN-D4": 85.1, "LC-ωPBE-D3(BJ)": 159.7, "ωB97M-V in C-PCM": 138.7}, {"member": "peracetic acid with HF, as an oxidant", "note": "Oxidation in one step. Its zero leaves out the coming together of C₂H₄O₃ and HF from a dilute bath, whose free energy is +7 kJ/mol by ωB97M-V at 1 mol/L, from three waters round each. Its record lists a doubt.", "ωB97M-V": 140.5, "PBE0-D3(BJ)": 107.1, "r²SCAN-D4": 74.8, "LC-ωPBE-D3(BJ)": 157.0, "ωB97M-V in C-PCM": 147.6}, {"member": "H₂SO₅, as an oxidant", "note": "Oxidation in one step. Its zero leaves out the coming together of HSO₅⁻ and H₃O⁺ from a dilute bath, whose free energy is +20 kJ/mol by ωB97M-V at 1 mol/L, from three waters round each. Its record lists a doubt.", "ωB97M-V": 139.4, "PBE0-D3(BJ)": 108.4, "r²SCAN-D4": 75.8, "LC-ωPBE-D3(BJ)": 157.3, "ωB97M-V in C-PCM": 148.9}, {"member": "HOCl, as an oxidant", "note": "Oxidation in one step. Its record lists a doubt.", "ωB97M-V": 142.3, "PBE0-D3(BJ)": 113.5, "r²SCAN-D4": 84.2, "LC-ωPBE-D3(BJ)": 163.5, "CCSD(T)": 137.8, "ωB97M-V in C-PCM": 154.9}, {"member": "ClO⁻, as an oxidant", "note": "Oxidation in several steps.", "ωB97M-V": 98.1, "PBE0-D3(BJ)": 78.4, "LC-ωPBE-D3(BJ)": 124.6, "CCSD(T)": 92.5, "ωB97M-V in C-PCM": 96.7}]}, {"quantity": "the path's highest free energy above the separate reactants at 25 °C, in kJ/mol", "methods_and_checks": ["Each cluster is a free molecule, whose name gives the bond that breaks after a dash, or as atoms 1 and 2 of its SMILES, and one step's rate isn't a film's etch rate. The functionals' values are def2-TZVPD single points by PySCF 2.15.1, in SMD water unless another continuum is named, on B3LYP-D4's structures, which a learned potential proposed, and with B3LYP-D4's vibrations. Any CCSD(T) is Psi4 1.11's DLPNO, with MP2's correction to the basis limit and ωB97M-V's solvation. The separate reactants are the cluster alone, and the etchant with its waters, each at 1 mol/L but for water, which is pure. Every method's barrier is along the path whose top is the lowest found by ωB97M-V, though it may start from a minimum beside that path, and every method's highest free energy is on that same path, which needn't be the lowest by the other methods. These calculations missed their check against measurements. ωB97M-V's barriers are 13 kJ/mol (17%) off on average for molecules in water, and order 49 of 53 clearly different pairs rightly, but its differences are about as far off as the measured ones are large. Against films' etch rates it's 27 kJ/mol (30%) off for Si, Ge and their compounds, and 44 (54%) too low for metals' oxides. It orders only 24 of 35 clear pairs of films rightly, and wrongly makes nitride faster than silica in dilute HF, and Ge slower than Si in H₂O₂.", {"for": ["OH⁻", "H₃O⁺ (hydrolysis)", "water, helped by HF", "water, helped by H₃PO₄", "water, helped by NH₃", "water, helped by ethylenediamine", "OH⁻ with N(CH₃)₄⁺"], "about": "Water's own path also runs in such a bath, so a barrier above water's doesn't mean that this etchant slows the step."}, {"for": ["H₃O⁺ (hydrolysis)"], "about": "H₃O⁺ has to stay beside the bond, and one of its own few waters attacks, so its barrier is probably higher than in a bath. "}, {"for": ["two HF", "HF with H₃O⁺", "F⁻ with NH₄⁺", "HF₂⁻ with NH₄⁺", "HF with HCl", "HF with acetic acid", "HCl", "OH⁻ with N(CH₃)₄⁺", "H₂O₂ with H₃O⁺, as an oxidant", "H₂O₂ with HF, as an oxidant", "H₂O₂ with F⁻, as an oxidant", "H₂O₂ with NH₃, as an oxidant", "H₂O₂ with HCl, as an oxidant", "peracetic acid with HF, as an oxidant", "H₂SO₅, as an oxidant"], "about": "The etchant's parts start together, and the cost of bringing them together from a dilute bath is left out."}, {"for": ["H₂O₂, as an oxidant", "HO₂⁻, as an oxidant", "peracetic acid, as an oxidant", "H₂O₂ with H₃O⁺, as an oxidant", "H₂O₂ with HF, as an oxidant", "H₂O₂ with F⁻, as an oxidant", "H₂O₂ with NH₃, as an oxidant", "H₂O₂ with HCl, as an oxidant", "peracetic acid with HF, as an oxidant", "H₂SO₅, as an oxidant"], "about": "In our oxidations by peroxides, ωB97M-V is on average 14 kJ/mol (about 12% of the barrier) above CCSD(T) at 100 highest saddles whose O–O is over 1.7 Å, by up to 49, but on average level with it at 292 shorter ones. So a barrier with a long O–O is probably too high, and its choice between two mechanisms with unlike O–O lengths is unreliable."}, {"for": ["H₂O₂, as an oxidant", "HO₂⁻, as an oxidant", "peracetic acid, as an oxidant", "H₂O₂ with H₃O⁺, as an oxidant", "H₂O₂ with HF, as an oxidant", "H₂O₂ with F⁻, as an oxidant", "H₂O₂ with NH₃, as an oxidant", "H₂O₂ with HCl, as an oxidant", "peracetic acid with HF, as an oxidant", "H₂SO₅, as an oxidant", "HOCl, as an oxidant", "ClO⁻, as an oxidant"], "about": "The products' complex is the lowest oxidised form that was found, which may lie further steps beyond the last saddle."}, {"for": ["HOCl, as an oxidant", "ClO⁻, as an oxidant"], "about": "The search sought only the transfer of the oxidant's O, and not of its Cl, which may be much faster."}], "members": [{"member": "water", "ωB97M-V": 145.2, "PBE0-D3(BJ)": 131.3, "r²SCAN-D4": 123.5, "LC-ωPBE-D3(BJ)": 146.7, "CCSD(T)": 160.9, "ωB97M-V in C-PCM": 155.5}, {"member": "OH⁻", "ωB97M-V": 76.6, "PBE0-D3(BJ)": 70.6, "r²SCAN-D4": 64.7, "LC-ωPBE-D3(BJ)": 79.0, "CCSD(T)": 88.3, "ωB97M-V in C-PCM": 76.8}, {"member": "H₃O⁺ (hydrolysis)", "PBE0-D3(BJ)": 130.6, "r²SCAN-D4": 125.3, "LC-ωPBE-D3(BJ)": 136.7, "CCSD(T)": 150.5, "ωB97M-V in C-PCM": 141.1}, {"member": "HF", "ωB97M-V": 106.3, "PBE0-D3(BJ)": 106.4, "r²SCAN-D4": 97.0, "LC-ωPBE-D3(BJ)": 109.7, "CCSD(T)": 124.8, "ωB97M-V in C-PCM": 117.1}, {"member": "F⁻", "ωB97M-V": 129.8, "PBE0-D3(BJ)": 132.6, "r²SCAN-D4": 122.6, "LC-ωPBE-D3(BJ)": 137.1, "CCSD(T)": 140.4, "ωB97M-V in C-PCM": 141.3}, {"member": "HF₂⁻", "ωB97M-V": 93.2, "PBE0-D3(BJ)": 92.4, "r²SCAN-D4": 82.2, "LC-ωPBE-D3(BJ)": 98.9, "CCSD(T)": 108.0, "ωB97M-V in C-PCM": 96.6}, {"member": "two HF", "ωB97M-V": 101.2, "PBE0-D3(BJ)": 101.0, "r²SCAN-D4": 89.9, "LC-ωPBE-D3(BJ)": 105.2, "CCSD(T)": 118.0, "ωB97M-V in C-PCM": 114.1}, {"member": "H₂F₃⁻", "ωB97M-V": 87.3, "PBE0-D3(BJ)": 81.5, "r²SCAN-D4": 73.3, "LC-ωPBE-D3(BJ)": 91.7, "ωB97M-V in C-PCM": 96.8}, {"member": "HF with H₃O⁺", "ωB97M-V": 113.8, "PBE0-D3(BJ)": 113.5, "r²SCAN-D4": 105.1, "LC-ωPBE-D3(BJ)": 117.4, "ωB97M-V in C-PCM": 129.3}, {"member": "F⁻ with NH₄⁺", "ωB97M-V": 112.4, "PBE0-D3(BJ)": 106.8, "r²SCAN-D4": 99.6, "LC-ωPBE-D3(BJ)": 119.2, "ωB97M-V in C-PCM": 110.0}, {"member": "HF₂⁻ with NH₄⁺", "ωB97M-V": 88.8, "PBE0-D3(BJ)": 87.2, "r²SCAN-D4": 82.9, "LC-ωPBE-D3(BJ)": 91.5, "ωB97M-V in C-PCM": 94.4}, {"member": "HF with HCl", "ωB97M-V": 97.9, "PBE0-D3(BJ)": 102.9, "r²SCAN-D4": 101.4, "LC-ωPBE-D3(BJ)": 99.7, "CCSD(T)": 102.8, "ωB97M-V in C-PCM": 107.8}, {"member": "HF with acetic acid", "ωB97M-V": 89.2, "PBE0-D3(BJ)": 89.2, "r²SCAN-D4": 81.1, "LC-ωPBE-D3(BJ)": 91.9, "ωB97M-V in C-PCM": 99.5}, {"member": "water, helped by HF", "ωB97M-V": 140.7, "PBE0-D3(BJ)": 129.4, "r²SCAN-D4": 124.0, "LC-ωPBE-D3(BJ)": 138.2, "CCSD(T)": 159.0, "ωB97M-V in C-PCM": 152.4}, {"member": "H₃PO₄", "ωB97M-V": 117.6, "PBE0-D3(BJ)": 111.5, "r²SCAN-D4": 108.8, "LC-ωPBE-D3(BJ)": 115.0, "ωB97M-V in C-PCM": 132.9}, {"member": "water, helped by H₃PO₄", "ωB97M-V": 148.3, "PBE0-D3(BJ)": 140.5, "r²SCAN-D4": 133.2, "LC-ωPBE-D3(BJ)": 144.3, "ωB97M-V in C-PCM": 157.5}, {"member": "HCl", "ωB97M-V": 101.6, "PBE0-D3(BJ)": 97.3, "r²SCAN-D4": 96.0, "LC-ωPBE-D3(BJ)": 101.8, "CCSD(T)": 107.1, "ωB97M-V in C-PCM": 106.7}, {"member": "NH₃", "ωB97M-V": 161.5, "PBE0-D3(BJ)": 153.8, "r²SCAN-D4": 157.7, "LC-ωPBE-D3(BJ)": 159.7, "CCSD(T)": 175.5, "ωB97M-V in C-PCM": 172.4}, {"member": "water, helped by NH₃", "ωB97M-V": 108.9, "PBE0-D3(BJ)": 95.5, "r²SCAN-D4": 88.4, "LC-ωPBE-D3(BJ)": 105.1, "ωB97M-V in C-PCM": 114.7}, {"member": "water, helped by ethylenediamine", "ωB97M-V": 90.5, "PBE0-D3(BJ)": 83.2, "r²SCAN-D4": 77.2, "LC-ωPBE-D3(BJ)": 88.8, "ωB97M-V in C-PCM": 91.3}, {"member": "OH⁻ with N(CH₃)₄⁺", "ωB97M-V": 74.9, "PBE0-D3(BJ)": 72.1, "r²SCAN-D4": 69.2, "LC-ωPBE-D3(BJ)": 80.4, "ωB97M-V in C-PCM": 68.4}, {"member": "NH₂O⁻", "ωB97M-V": 84.2, "PBE0-D3(BJ)": 85.6, "r²SCAN-D4": 76.5, "LC-ωPBE-D3(BJ)": 89.6, "CCSD(T)": 99.5, "ωB97M-V in C-PCM": 85.9}, {"member": "HO₂⁻, keeping its O–O bond", "ωB97M-V": 97.2, "PBE0-D3(BJ)": 87.4, "r²SCAN-D4": 74.3, "LC-ωPBE-D3(BJ)": 104.0, "CCSD(T)": 103.5, "ωB97M-V in C-PCM": 89.6}, {"member": "H₂O₂, as an oxidant", "ωB97M-V": 147.4, "PBE0-D3(BJ)": 134.0, "r²SCAN-D4": 105.0, "LC-ωPBE-D3(BJ)": 167.4, "CCSD(T)": 151.6, "ωB97M-V in C-PCM": 151.1}, {"member": "HO₂⁻, as an oxidant", "ωB97M-V": 104.4, "PBE0-D3(BJ)": 89.0, "r²SCAN-D4": 57.5, "LC-ωPBE-D3(BJ)": 131.0, "CCSD(T)": 91.8, "ωB97M-V in C-PCM": 97.8}, {"member": "peracetic acid, as an oxidant", "ωB97M-V": 143.7, "LC-ωPBE-D3(BJ)": 163.0, "ωB97M-V in C-PCM": 155.1}, {"member": "H₂O₂ with H₃O⁺, as an oxidant", "ωB97M-V": 148.2, "PBE0-D3(BJ)": 121.4, "r²SCAN-D4": 88.2, "LC-ωPBE-D3(BJ)": 169.5, "ωB97M-V in C-PCM": 145.5}, {"member": "H₂O₂ with HF, as an oxidant", "ωB97M-V": 146.0, "PBE0-D3(BJ)": 131.3, "LC-ωPBE-D3(BJ)": 164.2, "ωB97M-V in C-PCM": 152.8}, {"member": "H₂O₂ with F⁻, as an oxidant", "ωB97M-V": 144.3, "PBE0-D3(BJ)": 129.0, "r²SCAN-D4": 97.1, "LC-ωPBE-D3(BJ)": 171.6, "ωB97M-V in C-PCM": 139.8}, {"member": "H₂O₂ with NH₃, as an oxidant", "ωB97M-V": 128.3, "PBE0-D3(BJ)": 109.4, "r²SCAN-D4": 76.9, "LC-ωPBE-D3(BJ)": 151.4, "ωB97M-V in C-PCM": 129.8}, {"member": "H₂O₂ with HCl, as an oxidant", "ωB97M-V": 139.1, "PBE0-D3(BJ)": 117.2, "r²SCAN-D4": 85.1, "LC-ωPBE-D3(BJ)": 159.7, "ωB97M-V in C-PCM": 138.7}, {"member": "peracetic acid with HF, as an oxidant", "ωB97M-V": 140.5, "PBE0-D3(BJ)": 107.1, "r²SCAN-D4": 74.8, "LC-ωPBE-D3(BJ)": 157.0, "ωB97M-V in C-PCM": 147.6}, {"member": "H₂SO₅, as an oxidant", "ωB97M-V": 139.4, "PBE0-D3(BJ)": 108.4, "r²SCAN-D4": 75.8, "LC-ωPBE-D3(BJ)": 157.3, "ωB97M-V in C-PCM": 148.9}, {"member": "HOCl, as an oxidant", "ωB97M-V": 142.3, "PBE0-D3(BJ)": 113.5, "r²SCAN-D4": 84.2, "LC-ωPBE-D3(BJ)": 163.5, "CCSD(T)": 137.8, "ωB97M-V in C-PCM": 154.9}, {"member": "ClO⁻, as an oxidant", "ωB97M-V": 98.1, "PBE0-D3(BJ)": 78.4, "LC-ωPBE-D3(BJ)": 124.6, "CCSD(T)": 92.5, "ωB97M-V in C-PCM": 96.7}]}, {"quantity": "the free energy of the whole reaction with the neutral reagent, between separate molecules with no explicit water at 25 °C, in kJ/mol", "methods_and_checks": ["Each cluster is a free molecule, whose name gives the bond that breaks after a dash, or as atoms 1 and 2 of its SMILES, and one step's rate isn't a film's etch rate. The functionals' values are def2-TZVPD single points by PySCF 2.15.1, in SMD water unless another continuum is named, on B3LYP-D4's structures, which a learned potential proposed, and with B3LYP-D4's vibrations. Any CCSD(T) is Psi4 1.11's DLPNO, with MP2's correction to the basis limit and ωB97M-V's solvation. The separate reactants are the cluster alone, and the etchant with its waters, each at 1 mol/L but for water, which is pure.", "Against eight measured equilibria, ωB97M-V's net reactions are 28 kJ/mol (109%) too favourable for the four in which HF replaces a borate's OH, and 6 (47%) off on average for the rest.", {"for": ["HF"], "about": "Against the NBS tables (Wagman et al., J. Phys. Chem. Ref. Data 11, Suppl. 2, 1982), ωB97M-V in SMD hydrates a lone HF 14 kJ/mol (43%) too weakly, and a water 4 kJ/mol (16%) too strongly, which by itself makes the side with HF too high."}], "members": [{"member": "water", "ωB97M-V": -34.3, "PBE0-D3(BJ)": -27.4, "r²SCAN-D4": -38.5, "LC-ωPBE-D3(BJ)": -30.3, "CCSD(T)": -31.4, "ωB97M-V in C-PCM": -41.6}, {"member": "HF", "ωB97M-V": -65.8, "PBE0-D3(BJ)": -56.1, "r²SCAN-D4": -70.6, "CCSD(T)": -62.2, "ωB97M-V in C-PCM": -70.2}, {"member": "H₃PO₄", "ωB97M-V": -34.2, "PBE0-D3(BJ)": -27.0, "r²SCAN-D4": -34.5, "LC-ωPBE-D3(BJ)": -34.4, "CCSD(T)": -32.8, "ωB97M-V in C-PCM": -39.3}, {"member": "HCl", "ωB97M-V": -56.3, "PBE0-D3(BJ)": -54.5, "r²SCAN-D4": -59.1, "LC-ωPBE-D3(BJ)": -53.4, "CCSD(T)": -55.5, "ωB97M-V in C-PCM": -57.4}, {"member": "NH₃", "ωB97M-V": 0.7, "PBE0-D3(BJ)": 4.0, "r²SCAN-D4": -1.9, "LC-ωPBE-D3(BJ)": 1.0, "CCSD(T)": 2.4, "ωB97M-V in C-PCM": -1.6}, {"member": "H₂O₂, as an oxidant", "ωB97M-V": -391.8, "PBE0-D3(BJ)": -385.7, "r²SCAN-D4": -387.7, "LC-ωPBE-D3(BJ)": -392.3, "CCSD(T)": -401.8, "ωB97M-V in C-PCM": -389.2}, {"member": "peracetic acid, as an oxidant", "ωB97M-V": -395.1, "PBE0-D3(BJ)": -386.7, "r²SCAN-D4": -381.6, "LC-ωPBE-D3(BJ)": -396.7, "CCSD(T)": -402.4, "ωB97M-V in C-PCM": -390.6}, {"member": "H₂SO₅, as an oxidant", "ωB97M-V": -414.0, "PBE0-D3(BJ)": -407.8, "r²SCAN-D4": -402.3, "LC-ωPBE-D3(BJ)": -418.0, "CCSD(T)": -421.6, "ωB97M-V in C-PCM": -410.4}, {"member": "HOCl, as an oxidant", "ωB97M-V": -306.9, "PBE0-D3(BJ)": -302.2, "r²SCAN-D4": -306.1, "LC-ωPBE-D3(BJ)": -311.6, "CCSD(T)": -311.2, "ωB97M-V in C-PCM": -307.2}, {"member": "Cl₂, as an oxidant", "ωB97M-V": -266.9, "PBE0-D3(BJ)": -265.6, "r²SCAN-D4": -267.5, "LC-ωPBE-D3(BJ)": -275.2, "CCSD(T)": -268.4, "ωB97M-V in C-PCM": -266.5}]}]}